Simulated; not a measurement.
{"formula": "Pt8Ge", "space_group": "I4/mmm", "property": "optical response and colour of a metal", "method": {"name": "r²SCAN", "program": "dft", "known_error": "In our tests on 21 metals, its reflectance near 633 nm missed the measured one by 4 percentage points in the median, but by 19 to 28 in copper, TiN and AuAl₂, and in an earlier test by 38 in VN."}, "notes": ["The spectrum is that of independent particles, without local fields or spin–orbit coupling. The free electrons' damping isn't calculated, but taken as 0.1 eV. The transitions between bands are smeared by 0.1 eV, and their lifetimes, which would smooth peaks and dips, are left out.", "A reflectance is a flat surface's at normal incidence, and the colour is that of its mirror reflection in daylight. They and ε are means over polarisations. The film is free-standing and has that mean ε, and the sunlight is AM1.5G. The sphere is far smaller than the wavelength, and a value for a range is a mean over photon energy.", "The lowest plasmon is taken as the first energy at which ε₁ rises through zero with an ε₂ under 2, or under 5 if that zero is sharp."], "structure": {"cell": {"a": 8.323, "c": 3.95}, "sites": [["Pt", "8h", 0.3364, 0.3364, 0], ["Pt", "8i", 0.3301, 0, 0], ["Ge", "2a", 0, 0, 0]], "relaxed_in": "r²SCAN", "starting_structure": "a calculated one from the Alexandria database"}, "values": {"unscreened_plasma_energy_of_free_electrons_eV": 5.71, "least_unscreened_plasma_energy_over_polarisations_eV": 5.56, "polarisation_of_plasmon_and_onset": "none, as they are those of the mean ε", "lowest_plasmon_eV": null, "interband_onset_eV": null, "reflectance_percent": {"450 nm": 64, "550 nm": 65, "633 nm": 66, "650 nm": 67}, "permittivity_at_633_nm": {"ε1": -11, "ε2": 26}, "interband_ε2": {"0.5 eV": 119, "0.75 eV": 71, "1 eV": 49, "1.25 eV": 37, "1.5 eV": 30, "2 eV": 25, "3 eV": 14, "5 eV": 6.1}, "plasmonic_quality_−ε1/ε2_at_633_nm": 0.41, "colour_CIELAB": {"L*": 85, "a*": 0, "b*": 1, "C*": 1}, "sunlight_absorbed_by_an_opaque_piece_percent": 29, "daylight_through_a_10_nm_film_percent": 17, "width_of_hyperbolic_range_eV": 0.0, "absorption_of_a_small_sphere_in_water_um2_per_um3": {"400 to 700 nm": 12, "700 to 1350 nm": 3.3}, "mean_interband_ε2_from_800_to_2500_nm": 55}, "ground_state": {"method": "r²SCAN", "program": "dft", "energy_above_hull_meV_per_atom": 52, "magnetic_order": "none"}, "notes_on_the_results": {"notes": ["The free electrons' plasma energy is 5.71 eV (5.6 across c and 6.0 along c). The mean ε₁ first rises through zero at 6.18 eV, but with an ε₂ of 5.0 that is too damped to count as a plasmon. With such a loss a zero counts only if its width is under a fifth of its energy, and this one's width is 4.93 eV. The mean ε has no plasmon up to 24 eV.", "The mean ε₂ of the transitions between bands is already over 1 at 0.3 eV, the lowest energy that is looked at, so no onset is given.", "At 633 nm, depending on the polarisation, it reflects 65% across c and 68% along c, a contrast of 3 points.", "The absorption of a small sphere of it in water has no strong, clear peak between 0.5 and 5 eV, but rises to 82 μm² per μm³ by 5 eV. The sphere's plasmon needs ε₁ near −3.5 and a small ε₂.", "From 7.37 eV to 7.57 eV, ε₁ is negative for one polarisation and positive for another, and that is the widest of several such stretches. But to count as hyperbolic it has to be larger in size than ε₂ in both, and no such range is 0.05 eV wide. Within that stretch it comes nearest at 7.48 eV, where ε is −0.15 + 6.1i across c and 0.49 + 7.0i along c."]}, "run_times": {"this_property": ["r²SCAN single point with independent-particle optics (9 atoms, 648 k-points, 82 empty bands): 15 min on 4 vCPUs (AMD EPYC)."]}}